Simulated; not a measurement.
{"formula": "Sn2As2Te5", "space_group": "P-3m1", "property": "point defect", "of": {"defect": "As vacancy"}, "method": {"name": "r²SCAN+rVV10 supercell at one k-point, searched from several starting structures in PBEsol, corrected for its size, and set against HSE06's band edges", "program": "VASP 6.6.1, with our DFT code for the band edges and the permittivity, and pydefect 0.10.1 for the correction"}, "notes": ["At a charge of −1 or above, the vacancy's holes can bond the anions around it in many ways. So further starting structures brought those anions together, or moved one towards the empty site. The most promising new structures, if any, were also relaxed in r²SCAN+rVV10, and count where it finds them clearly lower. A still lower one isn't ruled out.", "The remaining notes are on the crystal's structure and ground state.", "With spin–orbit coupling a gap in r²SCAN+rVV10 is usually too narrow, so it needn't be nearer the real one than the gap without."], "caution": "Some of these results are doubtful; see the notes after them.", "values": {"host_band_gap_eV": 0.29, "stable_charges": [0, -1, -2, -3], "transition_levels": [{"charges": "0/-1", "above_valence_band_eV": 0.0, "below_conduction_band_eV": 0.29, "kind": "shallow acceptor"}, {"charges": "-1/-2", "above_valence_band_eV": 0.0, "below_conduction_band_eV": 0.29, "kind": "shallow acceptor"}, {"charges": "-2/-3", "above_valence_band_eV": 0.01, "below_conduction_band_eV": 0.28, "kind": "shallow acceptor"}], "formation_energy_with_fermi_level_at_valence_band_top_eV": {"0": -0.31, "-1": -0.31, "-2": -0.31, "-3": -0.3}, "formation_energy_with_fermi_level_in_mid_gap_eV": -0.74, "growth_for_these_energies": {"favours_the_defect": "most", "chemical_potentials_from_elements_at_0_K_eV": {"As": 0.0}, "in_equilibrium_with": ["the phases into which the crystal would decompose, in its place", "elemental As"]}}, "structure": {"cell": {"a": 4.239, "c": 17.031}, "sites": [["Sn", "2d", "1/3", "2/3", 0.1148], ["As", "2c", 0, 0, 0.3325], ["Te", "1a", 0, 0, 0], ["Te", "2d", "1/3", "2/3", 0.419], ["Te", "2d", "1/3", "2/3", 0.7739]], "relaxed_in": "r²SCAN+rVV10", "starting_structure": "a calculated one, made by putting other elements into a structure from the Materials Project or the Crystallography Open Database and relaxing it with the learned potential PET-OMat"}, "ground_state": {"method": "r²SCAN+rVV10", "program": "our DFT code", "energy_above_hull_meV_per_atom": 34, "magnetic_order": "none"}, "notes_on_the_results": {"notes": ["Its formation energy is below zero at every Fermi level, so either the crystal takes up this defect in bulk, or a competing phase that would limit it isn't listed.", "Charges from +1 to −3 were calculated, in a supercell of 63 atoms whose images lie 11.2 Å apart. There, at one mean-value k-point, away from Γ, VASP relaxed 28 defect structures with PBEsol, and then, with r²SCAN+rVV10, the best at each charge that the defect held. A relaxation stops, often at its first step in the second functional, once it is predicted to gain under 4 meV more in the first or 8 meV in the second, and that gain is counted. One that runs out of steps may have up to 50 meV left. The size correction (after Kumagai and Oba) uses a static permittivity taken as 126 to over 200 by axis. In our DFT code's perturbation theory with r²SCAN a polar vibration is imaginary, at 59i cm⁻¹, perhaps only for want of k-points, and that vibration is taken as real and very soft. That functional gives this crystal a direct gap of only 0.19 eV, so the permittivity is a rough one, from a coarse k-mesh that avoids the points of high symmetry.", "Aligned by the mean electrostatic potential, HSE06's valence-band top lies 0.07 eV below r²SCAN+rVV10's, and its conduction-band bottom 0.09 eV above r²SCAN+rVV10's, whose gap is 0.14 eV with the supercell's settings. Spin–orbit coupling is left out, and may narrow that gap by up to a few tenths of an eV. Unless it is said below, a deep level stays put while those edges move, so its depth changes by that edge's shift.", "The level (0/−1) is shallow: no deeper state of its hole was found by a search that began in PBEsol, and a hydrogen-like model with a calculated band mass of 0.15 free-electron masses binds it by under 0.01 eV. The level (−1/−2) is shallow: no deeper state of its hole was found by a search that began in PBEsol, and a hydrogen-like model with a calculated band mass of 0.15 free-electron masses binds it by under 0.01 eV. The level (−2/−3) is shallow: no deeper state of its hole was found by a search that began in PBEsol, and a hydrogen-like model with a calculated band mass of 0.15 free-electron masses binds it by under 0.01 eV.", "At a charge of −3, its 6 nearest Te (at first 2.86 to 3.05 Å away) move by under 0.05 Å on average.", "These energies put the crystal 34 meV per atom above its competing phases of other formulas, so it is taken as level with them, which narrows the chemical potentials' range or fixes them.", "With the Fermi level at the valence-band top, the formation energy is 0.71 eV at a charge of +1. By these runs that charge is never stable, and in a larger cell the defect may not keep it.", "With so narrow a gap in r²SCAN the bands are far from parabolic, so the band mass is rough, and so is a shallow level's depth.", "The remaining notes are on the crystal's structure and ground state.", "In r²SCAN+rVV10, a gap as narrow as this crystal's is often half the real one, or less."], "on_the_method": {"known_error": "This sort of defect wasn't checked systematically, but donors' levels deeper than 0.1 eV were 0.4 eV from measured ones on average, and anion vacancies' 0.6 eV; formation energies were 0.5 eV off for Schottky and Frenkel pairs, nearly all in halides, and a like calculation of neutral oxygen vacancies was 0.8 eV off."}}, "run_times": {"this_property": ["Our DFT code, r²SCAN single point, 2 runs (9 atoms): 8 s (36 k-points) and 14 s (225 k-points) on 4 vCPUs (AMD EPYC).", "Our DFT code, r²SCAN single point with band energies, 2 runs (9 atoms, 144 k-points): 11 s (bands at 96 k-points) and 12 s (bands at 78 k-points) on 16 vCPUs (AMD EPYC).", "Our DFT code, r²SCAN single point with band energies, 3 runs (9 atoms, 144 k-points): from 13 s to 25 s (both of those: bands at 51 k-points) on 4 vCPUs, summing to 53 s.", "Our DFT code, HSE06 single point with band energies, 6 runs (9 atoms, 98 k-points): from 3.2 min (bands at 7 k-points) to 6.4 min (bands at 20 k-points) on 16 vCPUs, summing to 33 min.", "Our DFT code, r²SCAN single point with band energies (9 atoms, 98 k-points, bands at 4 k-points): 9 s on 4 vCPUs (Intel Xeon 6975P-C).", "Our DFT code, r²SCAN DFPT permittivity and Born charges with their ground state (9 atoms, 36 k-points): 9.3 min on 4 vCPUs (AMD EPYC).", "Our DFT code, r²SCAN DFPT Γ-point phonons with their ground state (9 atoms, 36 k-points): 12 min on 4 vCPUs (AMD EPYC 9R45).", "pydefect, finite-size charge corrections, 29 runs: 2 to 3 s each on 4 vCPUs, summing to 65 s.", "Its runs, timed or not, include those on the perfect crystal, and any on an element, but not those behind its hull of competing phases."]}}